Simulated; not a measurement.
{"formula": "Ba5Mg4Ga", "space_group": "P4/mmm", "property": "electric field gradients and quadrupole couplings", "method": {"name": "r²SCAN", "program": "dft", "known_error": "In our tests on 74 crystals, 83 quadrupole couplings of various elements lay typically 10% from the measured ones, and within 25% four times in five, though small ones can be far off."}, "notes": ["The gradients are for atoms at rest. Vzz is the tensor's principal value of largest size. A coupling is the size of eQVzz/h, for the isotope's tabulated quadrupole moment Q (Stone, IAEA, INDC(NDS)-0833, 2021). A site's number counts its element's sites in the structure's order."], "caution": "Some of these results are doubtful; see the notes after them.", "values": {"sites": {"Ba1": {"Vzz_1e21_V_per_m2": -2.35, "asymmetry": 0.0, "isotope": "137Ba", "quadrupole_coupling_size_MHz": 13.4, "highest_NQR_line_MHz": 6.7}, "Ba2": {"Vzz_1e21_V_per_m2": -3.09, "asymmetry": 0.0, "isotope": "137Ba", "quadrupole_coupling_size_MHz": 17.6, "highest_NQR_line_MHz": 8.81}, "Ba3": {"Vzz_1e21_V_per_m2": 3.23, "asymmetry": 0.0, "isotope": "137Ba", "quadrupole_coupling_size_MHz": 18.5, "highest_NQR_line_MHz": 9.23}, "Mg1": {"Vzz_1e21_V_per_m2": 0.01}, "Mg2": {"Vzz_1e21_V_per_m2": 0.17, "asymmetry": 0.0, "isotope": "25Mg", "quadrupole_coupling_size_MHz": 0.831, "highest_NQR_line_MHz": 0.249}, "Ga": {"Vzz_1e21_V_per_m2": -1.91, "asymmetry": 0.0, "Vzz_axis": "along c", "isotope": "69Ga", "quadrupole_coupling_size_MHz": 7.9, "highest_NQR_line_MHz": 3.95}}}, "structure": {"cell": {"a": 4.266, "c": 22.021}, "sites": [["Ba", "1a", 0, 0, 0], ["Ba", "2g", 0, 0, 0.2055], ["Ba", "2g", 0, 0, 0.4138], ["Mg", "2h", 0.5, 0.5, 0.1021], ["Mg", "2h", 0.5, 0.5, 0.3081], ["Ga", "1d", 0.5, 0.5, 0.5]], "relaxed_in": "r²SCAN", "starting_structure": "a calculated one from the Alexandria database"}, "ground_state": {"method": "r²SCAN", "program": "dft", "energy_above_hull_meV_per_atom": 50, "magnetic_order": "none"}, "notes_on_the_results": {"notes": ["By Löwdin's projections, Ga's p orbital along the axis of Vzz holds 0.82 electrons, and the two across it 0.64 each on average. These counts move charge from anions to cations, so they compare only between sites with like neighbours, and to about 0.03 electron. In our tests an imbalance of under 0.2 electron followed the gradient poorly.", "At Ba1, Ba2, Ba3, Mg1 and Mg2, a coarser mesh of k-points may change the gradient by up to a quarter, or by 0.04 × 10²¹ V/m² where it is small.", "At Mg1 the asymmetry comes out as 0.00, and 25Mg's coupling and highest NQR line as 0.066 and 0.02 MHz. Only Vzz is given as a value, and it shows only that the gradient is near zero, since in a metal so small a one may be mostly the k-mesh's noise."]}, "run_times": {"this_property": ["r²SCAN single point with electric field gradients, 2 runs (10 atoms): 11 s (484 k-points) and 18 s (1,024 k-points) on 16 vCPUs (AMD EPYC).", "r²SCAN single point (10 atoms, 256 k-points): 34 s on 4 vCPUs (AMD EPYC).", "Together these used 10 vCPU-minutes."]}}